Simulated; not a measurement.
{"formula": "FeRhF", "space_group": "P2/m", "property": "orbital make-up of the electronic states", "method": {"name": "r²SCAN, with Löwdin's projections of the states", "program": "our DFT code", "known_error": "In our tests on 61 crystals, our DFT code and VASP agreed within 0.05 eV on a centre and 1 point on a share nine times in ten, but another choice of orbitals often changes a share by 10 to 60% of itself, and typically moves a centre by 0.1 eV, or by 0.3 for an early metal's d and 0.7 for a metal's p."}, "notes": ["Our DFT code projects the states on free atoms' orbitals, made orthogonal by Löwdin's method, and our own script averages over energy, so counts and shares are approximate.", "A shell's centre is the mean energy of the middle 80% of its filled states, over all its element's atoms, and its marks are the means around their 10% and 90% points. Its count includes its share of the bonds, so a formally empty shell has one too.", "What a shell has below the lowest energy that is counted, as in the 2s bands of N, O and F, is left out, so its count can be short.", "Energies are from the Fermi level, and states are counted down to −12 eV. A shell may have gaps between its marks, so its centre is a mean and needn't be a level. Weight in a distant band can pull a mark far out, and the centre too.", "Densities of states are of both spins, and are converged to about 5%, except beside narrow peaks and in dips. Those at the Fermi level are averaged over about 0.1 eV, so beside a steep edge they take in its tail.", "The rest of the states lies in shells that aren't named, such as most elements' outer s, or in no orbital, as between the atoms. Most metals' empty p shells aren't projected on, so their neighbours' counts and shares take in part of that weight.", "The remaining notes are on the crystal's structure and ground state.", "Without a U, r²SCAN can turn an insulating oxide or halide with moments into a metal.", "r²SCAN can give a metal moments that are too large, or that the real one lacks, and can choose the wrong order."], "caution": "The crystal's structure or ground state is in some doubt; see the notes after the results.", "values": {"filled_shells": {"Fe 3d": {"electrons_per_atom": 6.3, "centre_eV": -3.61, "lower_mark_eV": -5.9, "upper_mark_eV": -1.1}, "Rh 4d": {"electrons_per_atom": 8.3, "centre_eV": -2.44, "lower_mark_eV": -4.8, "upper_mark_eV": -0.7}, "F 2p": {"electrons_per_atom": 5.7, "centre_eV": -6.28, "lower_mark_eV": -7.8, "upper_mark_eV": -3.8}}, "states_at_the_fermi_level_per_eV_per_atom": 0.51, "mean_states_per_eV_per_atom_in_ranges_from_the_fermi_level": {"−1.5 to 0 eV": 0.83, "−0.3 to 0 eV": 0.41, "0 to 0.3 eV": 0.38, "0 to 1.5 eV": 0.59}, "shares_at_the_fermi_level_percent": {"Rh 4d": 46, "Fe 3d": 38, "F 2p": 3, "the rest": 13}, "states_at_the_fermi_level_per_eV_per_atom_of_its_element": {"Fe 3d": 0.58, "Rh 4d": 0.7, "F 2p": 0.046}}, "structure": {"cell": {"a": 4.475, "b": 2.858, "c": 5.813, "beta": 96.24}, "sites": [["Fe", "2m", 0.2605, 0, 0.7337], ["Rh", "2n", 0.2316, 0.5, 0.3771], ["F", "1a", 0, 0, 0], ["F", "1e", 0.5, 0.5, 0]], "relaxed_in": "r²SCAN", "starting_structure": "a calculated one from the Open Quantum Materials Database"}, "ground_state": {"method": "r²SCAN", "program": "our DFT code", "energy_above_hull_meV_per_atom": 408, "magnetic_order": "antiferromagnetic"}, "notes_on_the_results": {"notes": ["Within 1.5 eV of the Fermi level the density of states, per eV and atom and averaged over about 0.1 eV, is highest (1.36) at −0.80 eV. It stays above half of that from −2.48 to −0.53 eV, which reaches beyond those 1.5 eV. Within 1.5 eV of the Fermi level it is lowest (0.28) at +0.30 eV.", "The remaining notes are on the crystal's structure and ground state.", "The ground state leaves out spin–orbit coupling, which is strong on Rh, and can change or remove the moments, and with them the order and any gap."]}, "run_times": {"this_property": ["Our DFT code, r²SCAN single point with density of states (12 atoms, 288 k-points, 2,070-point k-mesh for the density of states, spin-polarised): 61 s on 16 vCPUs (AMD EPYC)."]}}